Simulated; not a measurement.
{"material": "amorphous Nb₀.₉B₀.₁O₂.₄ on SiGe", "family": "amorphous insulators on silicon, germanium and other cubic channels", "design": {"channel": "SiGe", "host": "Nb", "guest": "B", "share": 0.1, "nitrogen": 0}, "what": "one cell of amorphous Nb₀.₉B₀.₁O₂.₄", "formula": "Nb27B3O72", "method": "Quenched from the melt with the learned potential PET-MAD, which also gave the vibrations, and relaxed with its cell in r²SCAN (our DFT code). The gap with vibrations is from one snapshot, so its difference from the gap at rest is noisy. A gap is at Γ. It passes over one filled level for every 20 anions, and up to as many empty ones that are spread over fewer than ten atoms. The number of empty levels that are passed over is 0 in r²SCAN, 0 in HSE06, and in dielectric-dependent PBE0 0 at rest and 1 in the snapshot. So those four gaps may not all end on the same level. With no empty level passed over in each, and the same filled ones, the gaps would be 3.40, 4.40, 5.14 and 4.69 eV. Our DFT code is version 0.2.0, and VASP is version 6.6.1, in our patched build r10. PET-MAD gives forces in two ways, as the gradient of its energy and by a quicker direct prediction, which needn't agree with it. This cell was quenched with the gradient, and the glasses in the method's own check against measurements with the direct forces. The optical permittivity is from r²SCAN in VASP.", "check_against_measurements": {"summary": "This method failed its check, against internal photoemission from one group on 12 channels and photoemission from seven groups on silicon. Between channels, a change in the insulator's conduction edge over the channel's valence edge was 0.68 eV off (root mean square), where 0.5 was allowed and predicting no change gives 0.70. A change of insulator was 0.69 eV off for electrons, against 0.64, and 0.87 for holes, against 0.92. Without silica, both were about twice as far off as predicting no change. Against internal photoemission, the conduction edges of insulators other than silica lay 0.5 eV too low on silicon, on average, and 0.5 eV too high on germanium. Barriers for holes were 0.7 eV too high on average, and Al₂O₃'s and HfO₂'s on silicon 0.9 to 2.3 eV too high. Nine of the alloy channels weren't compared, SiGe among them. The channel's gap, which the barrier for electrons subtracts, is unchecked, as are the density, the permittivity and the bonds.", "properties": {}}, "caveats": ["By our own rule, a cell is partly crystallised if its cations' strongest Bragg peak is over half a perfect crystal's. Glassy ones have 0.15 to 0.4 of it, and some lie between.", "The hybrid's gaps of these glasses can miss those of real films by about 2 eV either way. Silica's is 9.9 eV against a measured 8.9 (Afanas'ev and Stesmans, 2000)."], "quench_ps": 14.7, "partly_crystallised": false, "density_g_cm3": 3.628, "optical_permittivity_zz": 4.042, "gap_ev": {"r2scan": 3.396, "hse06": 4.399, "dielectric_dependent_pbe0": 5.136, "dielectric_dependent_pbe0_with_vibrations": 4.907}, "cations": {"B": {"anions_around": 3.0, "median_bond_angstrom": 1.365}, "Nb": {"anions_around": 5.111, "median_bond_angstrom": 1.932}}, "largest_force_left_ev_angstrom": 0.047, "structure_from_learned_potential": {"lattice_angstrom": [[11.944, 0.0, 0.0], [0.0, 11.944, 0.0], [0.0, 0.0, 11.944]], "sites_fractional": [["O", 0.3157, 0.4929, 0.741], ["O", 0.9979, 0.5958, 0.797], ["O", 0.8918, 0.9553, 0.2302], ["O", 0.6194, 0.5803, 0.0402], ["Nb", 0.3527, 0.6446, 0.7222], ["O", 0.9064, 0.1889, 0.3431], ["O", 0.9926, 0.7705, 0.1639], ["O", 0.4076, 0.8119, 0.0349], ["O", 0.8774, 0.451, 0.8608], ["Nb", 0.8462, 0.2147, 0.6772], ["B", 0.8493, 0.2605, 0.4117], ["Nb", 0.2932, 0.7857, 0.4606], ["O", 0.7, 0.5115, 0.2462], ["O", 0.6197, 0.9356, 0.5544], ["Nb", 0.661, 0.65, 0.6816], ["O", 0.0322, 0.8208, 0.6732], ["O", 0.8144, 0.2186, 0.8401], ["Nb", 0.1062, 0.6694, 0.15], ["O", 0.5091, 0.6751, 0.7118], ["O", 0.8649, 0.1662, 0.1075], ["O", 0.5377, 0.9633, 0.3471], ["O", 0.1303, 0.3052, 0.0707], ["O", 0.6448, 0.1405, 0.0019], ["O", 0.3105, 0.4127, 0.9432], ["Nb", 0.1699, 0.4352, 0.0085], ["O", 0.0763, 0.4324, 0.8777], ["Nb", 0.4765, 0.127, 0.0114], ["Nb", 0.6287, 0.385, 0.3189], ["O", 0.7322, 0.7291, 0.1751], ["O", 0.3101, 0.234, 0.7606], ["O", 0.1366, 0.1831, 0.8721], ["O", 0.3138, 0.4237, 0.3815], ["O", 0.3415, 0.1165, 0.3571], ["O", 0.5642, 0.152, 0.4651], ["Nb", 0.1624, 0.2027, 0.692], ["Nb", 0.7576, 0.5267, 0.9576], ["O", 0.7927, 0.0771, 0.6484], ["B", 0.363, 0.7358, 0.1048], ["Nb", 0.2155, 0.038, 0.4227], ["Nb", 0.6233, 0.0829, 0.5994], ["O", 0.7004, 0.6028, 0.8293], ["O", 0.1179, 0.7458, 0.4485], ["Nb", 0.0431, 0.6193, 0.4311], ["O", 0.2275, 0.9897, 0.9933], ["O", 0.5619, 0.2563, 0.2657], ["Nb", 0.6032, 0.8235, 0.4306], ["Nb", 0.3137, 0.8766, 0.9163], ["Nb", 0.9433, 0.6981, 0.6908], ["Nb", 0.1808, 0.8915, 0.7092], ["O", 0.4813, 0.265, 0.9159], ["O", 0.087, 0.0535, 0.3406], ["O", 0.3018, 0.6609, 0.3468], ["O", 0.5297, 0.0931, 0.7077], ["O", 0.4254, 0.6542, 0.156], ["O", 0.4385, 0.0052, 0.9352], ["O", 0.49, 0.0813, 0.1616], ["O", 0.1953, 0.1422, 0.5421], ["O", 0.5294, 0.4172, 0.7634], ["O", 0.0725, 0.0943, 0.1217], ["O", 0.1381, 0.5138, 0.4929], ["O", 0.498, 0.4886, 0.2504], ["O", 0.2493, 0.5016, 0.1504], ["Nb", 0.4947, 0.1063, 0.3223], ["Nb", 0.3931, 0.3499, 0.8211], ["O", 0.0823, 0.5768, 0.0315], ["Nb", 0.6011, 0.6208, 0.1885], ["O", 0.6552, 0.715, 0.5342], ["O", 0.6763, 0.2633, 0.6396], ["O", 0.2769, 0.8965, 0.3522], ["O", 0.0002, 0.2192, 0.6987], ["O", 0.7679, 0.3254, 0.3643], ["O", 0.3538, 0.5792, 0.5521], ["O", 0.08, 0.5809, 0.2764], ["O", 0.3351, 0.9156, 0.7664], ["O", 0.2562, 0.7442, 0.638], ["O", 0.3264, 0.1855, 0.0445], ["O", 0.1833, 0.3438, 0.6235], ["O", 0.1389, 0.0372, 0.7153], ["O", 0.4403, 0.8023, 0.4893], ["O", 0.9004, 0.6831, 0.3526], ["Nb", 0.2874, 0.4419, 0.5398], ["Nb", 0.5759, 0.3805, 0.6158], ["O", 0.1629, 0.8413, 0.8588], ["O", 0.2203, 0.9238, 0.5424], ["O", 0.3281, 0.707, 0.8591], ["O", 0.5661, 0.722, 0.314], ["Nb", 0.1804, 0.1401, 0.0104], ["O", 0.7975, 0.7458, 0.7038], ["Nb", 0.3445, 0.5343, 0.2681], ["Nb", 0.9584, 0.0905, 0.2277], ["O", 0.4181, 0.3509, 0.5899], ["B", 0.9818, 0.4908, 0.8468], ["O", 0.8684, 0.2654, 0.5238], ["O", 0.6782, 0.5053, 0.6259], ["O", 0.5735, 0.4207, 0.4564], ["O", 0.8526, 0.6097, 0.0245], ["Nb", 0.7725, 0.2236, 0.9931], ["O", 0.94, 0.616, 0.5612], ["O", 0.2464, 0.7402, 0.1215], ["O", 0.747, 0.8545, 0.3655], ["Nb", 0.8457, 0.7895, 0.2582], ["O", 0.7371, 0.369, 0.0255]]}, "structure_after_r2scan": {"lattice_angstrom": [[11.837, -0.002, -0.42], [-0.002, 11.932, 0.042], [-0.42, 0.042, 11.983]], "sites_fractional": [["O", 0.4073, 0.507, 0.7883], ["O", 0.0107, 0.578, 0.7801], ["O", 0.8769, 0.9616, 0.2228], ["O", 0.6073, 0.5766, 0.0392], ["Nb", 0.3709, 0.6525, 0.7318], ["O", 0.8992, 0.1891, 0.3282], ["O", 0.9761, 0.7804, 0.1475], ["O", 0.4008, 0.8148, 0.0448], ["O", 0.8453, 0.4885, 0.8387], ["Nb", 0.8577, 0.2133, 0.6729], ["B", 0.8556, 0.2585, 0.4044], ["Nb", 0.2923, 0.7903, 0.4519], ["O", 0.6972, 0.5231, 0.2526], ["O", 0.637, 0.9268, 0.5583], ["Nb", 0.658, 0.6601, 0.6927], ["O", 0.0446, 0.8063, 0.6579], ["O", 0.8262, 0.2271, 0.8329], ["Nb", 0.0901, 0.6797, 0.1298], ["O", 0.5105, 0.7172, 0.7047], ["O", 0.8614, 0.1749, 0.0948], ["O", 0.5396, 0.9637, 0.356], ["O", 0.1264, 0.2941, 0.0729], ["O", 0.6382, 0.1506, 0.9807], ["O", 0.2683, 0.4088, 0.9165], ["Nb", 0.1528, 0.429, 0.0062], ["O", 0.0277, 0.4143, 0.894], ["Nb", 0.4799, 0.1341, 0.0304], ["Nb", 0.6349, 0.3955, 0.3322], ["O", 0.7145, 0.7406, 0.1633], ["O", 0.3252, 0.2316, 0.7691], ["O", 0.1516, 0.1754, 0.872], ["O", 0.3143, 0.4176, 0.3744], ["O", 0.3439, 0.1185, 0.3534], ["O", 0.5606, 0.1443, 0.4825], ["Nb", 0.1713, 0.1937, 0.7018], ["Nb", 0.7466, 0.5413, 0.9581], ["O", 0.8135, 0.0698, 0.6588], ["B", 0.3516, 0.7367, 0.1077], ["Nb", 0.2167, 0.0493, 0.422], ["Nb", 0.6412, 0.0719, 0.6106], ["O", 0.6874, 0.6529, 0.8493], ["O", 0.1234, 0.727, 0.4451], ["Nb", 0.0363, 0.6102, 0.4093], ["O", 0.2234, 0.9851, 0.0002], ["O", 0.5645, 0.2629, 0.2906], ["Nb", 0.6072, 0.818, 0.4319], ["Nb", 0.3123, 0.887, 0.9212], ["Nb", 0.955, 0.6836, 0.6728], ["Nb", 0.1912, 0.8884, 0.6986], ["O", 0.4656, 0.2931, 0.9727], ["O", 0.0847, 0.0644, 0.3353], ["O", 0.308, 0.6531, 0.3542], ["O", 0.5588, 0.0762, 0.722], ["O", 0.4133, 0.6492, 0.1539], ["O", 0.4319, 0.0153, 0.9496], ["O", 0.5219, 0.0867, 0.173], ["O", 0.206, 0.1512, 0.5394], ["O", 0.55, 0.3383, 0.7783], ["O", 0.0635, 0.0817, 0.1137], ["O", 0.1189, 0.4818, 0.4568], ["O", 0.4961, 0.4901, 0.2579], ["O", 0.2452, 0.4895, 0.1427], ["Nb", 0.4994, 0.1088, 0.3344], ["Nb", 0.4032, 0.3499, 0.8402], ["O", 0.0814, 0.5844, 0.0111], ["Nb", 0.5908, 0.6232, 0.1852], ["O", 0.6556, 0.7041, 0.535], ["O", 0.6934, 0.2568, 0.6306], ["O", 0.2712, 0.9006, 0.3458], ["O", 0.0154, 0.2335, 0.7002], ["O", 0.7844, 0.3418, 0.3646], ["O", 0.309, 0.5575, 0.5929], ["O", 0.0812, 0.5896, 0.2544], ["O", 0.3366, 0.9282, 0.7707], ["O", 0.2742, 0.7568, 0.6322], ["O", 0.3249, 0.1708, 0.0732], ["O", 0.1928, 0.3452, 0.6329], ["O", 0.1377, 0.0377, 0.6992], ["O", 0.4442, 0.8004, 0.4815], ["O", 0.899, 0.6783, 0.3295], ["Nb", 0.2655, 0.4279, 0.5282], ["Nb", 0.5724, 0.3656, 0.626], ["O", 0.1644, 0.847, 0.8481], ["O", 0.2193, 0.9288, 0.5327], ["O", 0.3322, 0.7159, 0.8585], ["O", 0.5646, 0.7253, 0.3085], ["Nb", 0.1779, 0.1385, 0.02], ["O", 0.8121, 0.7285, 0.6979], ["Nb", 0.3395, 0.5292, 0.2673], ["Nb", 0.9523, 0.093, 0.2168], ["O", 0.4202, 0.3538, 0.5811], ["B", 0.9598, 0.4926, 0.8404], ["O", 0.8788, 0.2444, 0.5161], ["O", 0.6387, 0.5081, 0.6693], ["O", 0.599, 0.4262, 0.4727], ["O", 0.8509, 0.5971, 0.0465], ["Nb", 0.7685, 0.2324, 0.9755], ["O", 0.9435, 0.6054, 0.541], ["O", 0.2367, 0.7449, 0.1241], ["O", 0.7506, 0.846, 0.365], ["Nb", 0.8357, 0.7963, 0.2463], ["O", 0.7334, 0.3777, 0.0049]]}, "run_times": ["r²SCAN and HSE06 on the channel's crystal in our DFT code (8 atoms): 40 s on 16 vCPUs (AMD EPYC).", "melt and quench of the insulator on the channel with PET-MAD, 10 runs (220 atoms): 597 to 1,780 s each on 16 vCPUs (AMD EPYC, Intel Xeon).", "r²SCAN relaxation of the stack in our DFT code, 10 runs (220 atoms): 299 to 1,077 s each on 16 vCPUs (AMD EPYC, Intel Xeon).", "melt, quench and vibrations of the glass with PET-MAD, on its energy's gradient, 6 runs (102 atoms): 3,008 to 3,719 s each on 4 vCPUs (AMD EPYC).", "r²SCAN relaxation of the glass in our DFT code, 6 runs (102 atoms): 247 to 1,362 s each on 16 vCPUs (AMD EPYC, Intel Xeon).", "levels of the glass in our DFT code, once with HSE06 and twice with dielectric-dependent PBE0, 6 runs (102 atoms): 253 to 508 s each on 16 vCPUs (AMD EPYC)."]}